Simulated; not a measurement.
{"series": "Loss of an alkene from NEt2 in M(NMe2)3(NEt2), in the gas", "what_changes": "the central atom, M", "about": "These values are gathered from the members' own records, and the series may have further members that aren't given here. A pair of members is compared in the methods that have both. The methods disagree on it if two put it in opposite orders, each by more than any stated margin, and it's otherwise too close to tell if one is within that margin. Signs are counted likewise. A percentage is null where the mean size is within the margin. Agreement between methods doesn't show that they're right.", "quantities": [{"quantity": "the reaction's enthalpy at 298 K, in kJ/mol", "methods_and_checks": ["Single points, in Gaussian bases, on PBE0-D3(BJ) structures, with shared vibrational and spin–orbit terms. CCSD(T) is in a triple-zeta basis, with MP2's correction to quadruple zeta. A member may never have been made. The check that follows covers only the members that are marked as within it. On 16 measured enthalpies of reductive elimination (of H2, CH4, SiH4 or a halogen, mostly from groups 13 and 14), ωB97M-V is off by a mean of 11 kJ/mol (3.7%), and passes the marks that were set beforehand."], "members": [{"member": "Ti(NMe2)3(NEt2)", "ωB97M-V": 78.5, "PBE0-D3(BJ)": 92.7, "r²SCAN-D4": 82.7, "ωB97M(2)": 82.4, "CCSD(T)": 78.3}, {"member": "Zr(NMe2)3(NEt2)", "ωB97M-V": 82.9, "PBE0-D3(BJ)": 95.9, "r²SCAN-D4": 87.5, "ωB97M(2)": 85.8, "CCSD(T)": 81.4}, {"member": "Hf(NMe2)3(NEt2)", "ωB97M-V": 81.5, "PBE0-D3(BJ)": 93.7, "r²SCAN-D4": 84.7, "ωB97M(2)": 85.3, "CCSD(T)": 79.4}, {"member": "Si(NMe2)3(NEt2)", "ωB97M-V": 75.7, "PBE0-D3(BJ)": 87.4, "r²SCAN-D4": 77.5, "ωB97M(2)": 77.0, "CCSD(T)": 72.1}], "agreement": {"margin": 4.0, "all methods": {"on_each_member's_sign": {"agree": 4, "disagree": 0}, "on_each_pair's_order": {"agree": 2, "disagree": 0, "too_close_to_tell": 4}}, "PBE0-D3(BJ) against ωB97M-V": {"on_each_member's_sign": {"agree": 4, "disagree": 0}, "on_each_pair's_order": {"agree": 2, "disagree": 0, "too_close_to_tell": 4}, "mean_difference": 12.8, "mean_absolute_difference_as_percent_of_the_mean_size": 16.0, "mean_absolute_difference_in_changes_between_members_as_percent_of_their_mean_size": 33.7}, "r²SCAN-D4 against ωB97M-V": {"on_each_member's_sign": {"agree": 4, "disagree": 0}, "on_each_pair's_order": {"agree": 3, "disagree": 0, "too_close_to_tell": 3}, "mean_difference": 3.45, "mean_absolute_difference_as_percent_of_the_mean_size": 4.3, "mean_absolute_difference_in_changes_between_members_as_percent_of_their_mean_size": 38.2}, "ωB97M(2) against ωB97M-V": {"on_each_member's_sign": {"agree": 4, "disagree": 0}, "on_each_pair's_order": {"agree": 2, "disagree": 0, "too_close_to_tell": 4}, "mean_difference": 2.97, "mean_absolute_difference_as_percent_of_the_mean_size": 3.7, "mean_absolute_difference_in_changes_between_members_as_percent_of_their_mean_size": 35.4}, "CCSD(T) against ωB97M-V": {"on_each_member's_sign": {"agree": 4, "disagree": 0}, "on_each_pair's_order": {"agree": 2, "disagree": 0, "too_close_to_tell": 4}, "mean_difference": -1.85, "mean_absolute_difference_as_percent_of_the_mean_size": 2.3, "mean_absolute_difference_in_changes_between_members_as_percent_of_their_mean_size": 43.9}}}, {"quantity": "the saddle point's enthalpy over the separate reactants at 298 K, in kJ/mol", "methods_and_checks": ["Single points, in Gaussian bases, on PBE0-D3(BJ) structures, with shared vibrational and spin–orbit terms. CCSD(T) is in a triple-zeta basis, with MP2's correction to quadruple zeta. A member may never have been made. The check that follows covers only the members that are marked as within it. A check on 9 measured activation energies (of β-hydride elimination from alkyls of B, Al and Ga, and of the decay of SiH4, Si2H6 and GeH4) missed its marks, as only 5 gave a saddle in PBE0. With ωB97M-V added for such saddles, 9 of the same cases give one, and ωB97M-V is off by a mean of 10 kJ/mol (6.3%), and most on Si2H6, whose saddle lies under its products. Its changes between like molecules are 83% off, and too few are clear for a verdict."], "members": [{"member": "Ti(NMe2)3(NEt2)", "ωB97M-V": 267.9, "PBE0-D3(BJ)": 261.5, "r²SCAN-D4": 254.3, "ωB97M(2)": 267.6, "CCSD(T)": 266.7}, {"member": "Zr(NMe2)3(NEt2)", "ωB97M-V": 270.3, "PBE0-D3(BJ)": 263.7, "r²SCAN-D4": 260.3, "ωB97M(2)": 272.1, "CCSD(T)": 269.7}, {"member": "Hf(NMe2)3(NEt2)", "ωB97M-V": 273.7, "PBE0-D3(BJ)": 267.0, "r²SCAN-D4": 264.0, "ωB97M(2)": 275.2, "CCSD(T)": 273.8}, {"member": "Si(NMe2)3(NEt2)", "ωB97M-V": 283.3, "PBE0-D3(BJ)": 279.4, "r²SCAN-D4": 275.0, "ωB97M(2)": 284.5, "CCSD(T)": 283.5}], "agreement": {"margin": 4.0, "all methods": {"on_each_member's_sign": {"agree": 4, "disagree": 0}, "on_each_pair's_order": {"agree": 4, "disagree": 0, "too_close_to_tell": 2}}, "PBE0-D3(BJ) against ωB97M-V": {"on_each_member's_sign": {"agree": 4, "disagree": 0}, "on_each_pair's_order": {"agree": 4, "disagree": 0, "too_close_to_tell": 2}, "mean_difference": -5.9, "mean_absolute_difference_as_percent_of_the_mean_size": 2.2, "mean_absolute_difference_in_changes_between_members_as_percent_of_their_mean_size": 17.3}, "r²SCAN-D4 against ωB97M-V": {"on_each_member's_sign": {"agree": 4, "disagree": 0}, "on_each_pair's_order": {"agree": 4, "disagree": 0, "too_close_to_tell": 2}, "mean_difference": -10.4, "mean_absolute_difference_as_percent_of_the_mean_size": 3.8, "mean_absolute_difference_in_changes_between_members_as_percent_of_their_mean_size": 32.7}, "ωB97M(2) against ωB97M-V": {"on_each_member's_sign": {"agree": 4, "disagree": 0}, "on_each_pair's_order": {"agree": 4, "disagree": 0, "too_close_to_tell": 2}, "mean_difference": 1.05, "mean_absolute_difference_as_percent_of_the_mean_size": 0.4, "mean_absolute_difference_in_changes_between_members_as_percent_of_their_mean_size": 13.3}, "CCSD(T) against ωB97M-V": {"on_each_member's_sign": {"agree": 4, "disagree": 0}, "on_each_pair's_order": {"agree": 4, "disagree": 0, "too_close_to_tell": 2}, "mean_difference": -0.375, "mean_absolute_difference_as_percent_of_the_mean_size": 0.2, "mean_absolute_difference_in_changes_between_members_as_percent_of_their_mean_size": 9.9}}}]}